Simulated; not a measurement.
{"formula": "Ca2TaMoO6", "space_group": "C2/m", "property": "a calculation that gave no result", "of": {"calculation": "magnetocrystalline anisotropy", "settings": {"functional": "r2SCAN", "self-consistent": false}}, "method": {"name": "magnetocrystalline anisotropy, for the crystal as relaxed in r²SCAN+U (U = 2.7 eV on Mo)", "program": "dft"}, "notes": ["The remaining notes are on the crystal's structure and ground state.", "The gap in r²SCAN+U may be too narrow, but a U on Mo or W can also open a gap in a crystal that is really a metal.", "r²SCAN+U can choose the wrong magnetic order, or give one to a crystal that really has none."], "structure": {"cell": {"a": 9.623, "b": 5.62, "c": 5.602, "beta": 125.07}, "sites": [["Ca", "4i", 0.2506, 0, 0.7721], ["Ta", "2a", 0, 0, 0], ["Mo", "2d", 0, 0.5, 0.5], ["O", "4i", 0.2396, 0, 0.3476], ["O", "8j", 0.0605, 0.2446, 0.8203]], "relaxed_in": "r²SCAN+U (U = 2.7 eV on Mo)", "starting_structure": "a calculated one from the Alexandria database"}, "ground_state": {"method": "r²SCAN+U", "program": "dft", "energy_above_hull_meV_per_atom": 0, "magnetic_order": "antiferromagnetic"}, "notes_on_the_results": {"notes": ["The anisotropy is not settled, since second variation couldn't be solved, and self-consistent runs alone aren't made for an order of so low a symmetry. The finest k-mesh has 32 points, with a smearing of 0.05 eV."]}, "run_times": {"this_calculation": ["r²SCAN single point with force-theorem magnetic anisotropy, stopped by an error (20 atoms, 32 k-points, spin-polarised): 30 s on 16 vCPUs (AMD EPYC).", "r²SCAN single point (20 atoms, 32 k-points, spin-polarised): 27 s on 16 vCPUs (Intel Xeon).", "pymatgen, Ewald sums of magnetic dipoles: 1 s on 4 vCPUs (AMD EPYC).", "Together these used 15 vCPU-minutes."]}}